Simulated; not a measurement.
{"formula": "Mg8ZnN6", "space_group": "P6_3/mcm", "property": "surface energy and band edges", "of": {"face": "(1 0 -1 1)", "terminations": ["Mg (out of Mg2ZnN), with N at 0.39 Å, Mg2N (out of Mg3N) at 0.78 Å and N at 1.18 Å beneath it as cut", "Mg (out of Mg3N), with MgZnN (out of Mg2ZnN) at 0.81 Å and N at 1.20 Å beneath it as cut"]}, "method": {"name": "r²SCAN on a slab", "program": "dft"}, "notes": ["The cut isn't flat, but goes round some atoms.", "The cut breaks 17.8 Mg–N (1.99 to 2.22 Å) and 1.3 Zn–N (1.96 Å) bonds per nm², for the two new faces together.", "The slab's two sides differ, so its energy and stress are their means, and any pair of numbers is in the order of the terminations.", "The slab is bare and stoichiometric. A learned potential (PET-OMat) chose its cut.", "The remaining notes are on the crystal's structure and ground state.", "The gap in r²SCAN is typically 20 to 30% too narrow, by our tests."], "caution": "Some of these results are doubtful; see the notes after them.", "structure": {"cell": {"a": 5.941, "c": 12.168}, "sites": [["Mg", "4c", "1/3", "2/3", 0.25], ["Mg", "12k", 0.3288, 0, 0.0796], ["Zn", "2a", 0, 0, 0.25], ["N", "2b", 0, 0, 0], ["N", "4d", "1/3", "2/3", 0], ["N", "6g", 0.3304, 0, 0.25]], "relaxed_in": "r²SCAN", "starting_structure": "a calculated one from the Alexandria database", "slab": {"atoms": 150, "thickness_A": 23.7, "surface_cell": {"a": 5.94, "b": 13.54, "gamma": 77.3}}}, "values": {"mean_surface_energy_J_per_m2": null, "ionisation_energy_eV": null, "electron_affinity_eV": null}, "ground_state": {"method": "r²SCAN", "program": "dft", "energy_above_hull_meV_per_atom": 51, "magnetic_order": "none"}, "notes_on_the_results": {"notes": ["As cut, the slab has an electric field inside, from a polar cut or from charge that passes between its sides, and it wasn't relaxed. Another termination of this face needn't have one. Such a field tilts a slab's levels, and makes its energy depend on its thickness. So its figures are unreliable, and none is given as a value."], "on_the_method": {"known_error": "None applies, since it gives no value."}}, "run_times": {"this_property": ["The learned potential PET-OMat, first guess at the structure, which DFT may not use (30 atoms): 9 s on 4 vCPUs (Intel Xeon).", "The learned potential PET-OMat, screening and relaxations of candidate slabs, 5 runs: from 2.0 min (at most 128 atoms, 1 face) to 4.5 min (at most 128 atoms, 9 faces) on 16 vCPUs, summing to 16 min.", "r²SCAN relaxation in a fixed cell, 4 runs (cell with vacuum): from 31 s (120 atoms, 4 k-points, 6 steps) to 1.8 min (180 atoms, 4 k-points, 5 steps) on 16 vCPUs (AMD EPYC), summing to 4.8 min.", "r²SCAN single point, 6 runs: from 11 s (30 atoms, 32 k-points) to 6.4 min (60 atoms, 70 k-points) on 4 vCPUs, summing to 9.7 min.", "r²SCAN single point, 10 runs: from 16 s (60 atoms, 16 k-points, cell with vacuum) to 5.9 min (150 atoms, 40 k-points, cell with vacuum) on 16 vCPUs, summing to 16 min.", "r²SCAN single point with band energies, 2 runs (180 atoms, cell with vacuum): 3.0 min (9 k-points, bands at 12 k-points) and 4.8 min (10 k-points, bands at 13 k-points) on 16 vCPUs (AMD EPYC).", "r²SCAN single point with band energies (30 atoms, 32 k-points, bands at 1 k-point): 12 s on 4 vCPUs (AMD EPYC).", "HSE06 single point (30 atoms, 32 k-points): 25 s on 16 vCPUs (AMD EPYC).", "HSE06 single point, 2 runs (120 atoms, cell with vacuum): 4.1 min (3 k-points) and 4.2 min (4 k-points) on 16 vCPUs (AMD EPYC).", "Together these used 15 vCPU-hours.", "These runs were for 4 cuts of its faces together."]}}